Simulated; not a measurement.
{"title": "On α-cristobalite SiO₂(101) with 4.9 F per nm², one Si atom takes 1 CF₃COO in exchange for the surface's halide", "sort": "ligand exchange", "process": "A model of a step in thermal atomic layer etching. Materials and reagents are varied systematically, so this pair needn't be a known or workable etch.", "surface": "α-cristobalite SiO₂(101) with 4.9 F per nm². The reacting atom is one of the top Si atoms, chosen for its bonds to F. It starts with 3 O and 1 F as neighbours, of which 1 F is terminal.", "notation": "Each energy is that of its equation's right side less the left, so it's negative where energy is released. What isn't in square brackets is a gas.", "series": [{"series": "On fluorides and fluorinated surfaces, a metal atom takes 1 CF₃COO in exchange for the surface's halide", "what_changes": "the surface", "here": "α-cristobalite SiO₂(101) with 4.9 F per nm²"}, {"series": "On α-cristobalite SiO₂(101) with 4.9 F per nm², one Si atom takes 1 of an anionic ligand in exchange for the surface's halide", "what_changes": "the ligand", "here": "CF₃COO"}], "method": {"slab": "The slab was cut from the bulk crystal, with two sheets of tetrahedra. Its lowest layers are held at the bulk's places, and their cut bonds are capped with H. Its top was annealed with the learned potential PET-MAD-S 1.6, and r²SCAN+rVV10 then chose among several forms. For this record DFT relaxed all but the 40 held atoms of the slab's 104 (Si₃₂H₈O₅₆F₈), in a periodic cell of 12.86 by 12.86 Å at 99° (1.63 nm²) that is 27.5 Å high.", "dft": "Plane-wave PAW DFT in our DFT code, with a cutoff of 570 eV (around which the plane waves fade out), the Γ point alone, Gaussian smearing of 0.02 eV and a dipole correction. Each gas is one molecule in a box, at the same cutoff. Structures were converged on r²SCAN+rVV10's own forces, to 0.03 eV/Å unless a doubt says otherwise, by our optimiser, in which a learned potential only chooses the next point. Each energy is then a single point with a search for lower electronic states, magnetic ones included. The values in HSE06-D3(BJ), rev-vdW-DF2, RPBE and ωB97M-V are such single points on r²SCAN+rVV10's structures, and not those methods' own minima or saddles. RPBE has no dispersion term, so can put a state that dispersion binds, as it does a large adsorbed molecule, far too high.", "search": "Each changed surface was searched with the potential PET-MAD-S 1.6, learned from r²SCAN without spin, with D3(BJ) added, in 144 relaxations from random starts, short hot dynamics, ligands placed anew and hops of anions. Only forms in which every ligand is whole and bonded to the reacting atom, and no other metal atom has moved by over 1.6 Å, were counted. Molecules' shapes and spins were searched with the learned potential OrbMol-v2. DFT relaxed the lowest one or few of each, and its own lowest is given. A lower form may exist."}, "known_errors": ["This sort missed our check against the temperatures at which chlorosilanes and TiCl₄ begin to etch fluoride powders, which tests only an order. Over 17 cases, the energy of an atom's whole removal from one flat face in r²SCAN+rVV10 put 28 of 38 like pairs (74%) in the measured order, where the mark was 75% and chance gives 50%. Those cases rest on seven slabs, and no other ligand or sort of surface was tested.", "A search with twice the effort and another seed led DFT to a form of one of the changed surfaces over 0.1 eV lower in 11 of 46 repeated cases (by up to 1.33 eV). Those repeats were made without any deeper search. On halides, slabs with 1.5 to 2.1 times the atoms changed 12 cases' energies by 0.076 eV on average (2.1% of their mean size), and by at most 0.22. VASP, on the same structures and where it found the same total moments, changed 26 cases' energies by 0.035 eV on average (1.3% of their mean size), and by at most 0.18. A finer k-mesh changed 24 cases' energies by 0.007 eV on average (0.2% of their mean size), and by at most 0.08.", "With two or more ligands on the atom, one search alone can miss a far lower form. ", "Molecules and crystals passed our check of the changes between like cases, against measured or tabulated enthalpies, which include the vibrations that these energies lack. r²SCAN+rVV10's mean errors, with their shares of the enthalpies' mean size, were 0.17 eV (5%) for 19 sublimations of halides, 0.10 eV (9%) for 13 gaseous dimers and adducts, 0.31 eV (33%) for 9 gas reactions that each exchange two to four F for Cl (half of it from InF₃ alone) and 0.33 eV (35%) for 4 reactions that form gaseous acetylacetonates. In the first two groups its values mostly lie above the enthalpies. On r²SCAN+rVV10's structures the four shares were 4, 8, 50 and 52% in HSE06-D3(BJ); 11, 10, 39 and 46% in rev-vdW-DF2; 43, 42, 41 and 53% in RPBE; 4, 5, 35 and 24% in ωB97M-V.", "Energies are electronic ones, extrapolated to no smearing, with no zero-point, thermal or entropy terms and no spin–orbit coupling. They hold for this slab and coverage, and the slab's size wasn't varied for this case.", "These are differences between minima. No barrier was calculated, nor any decomposition of the ligands, and each gas is the one written molecule, though some would condense or form larger ones."], "values": [{"quantity": "energy to take up the last ligand from its acid", "definition": "[the starting surface] + CF₃COOH → [the surface with 1 CF₃COO on its Si atom and 1 F fewer] + HF", "eV": {"r²SCAN+rVV10": 0.55, "HSE06-D3(BJ)": 0.5, "rev-vdW-DF2": 0.54, "RPBE": 0.81, "ωB97M-V": 0.49}, "agreement": "The 4 methods with dispersion agree on the sign, and span 0.06 eV, or 11% of r²SCAN+rVV10's value. RPBE, without dispersion, has the same sign as r²SCAN+rVV10."}], "states": {"about": "All of these are r²SCAN+rVV10's, unless a key names another method. An atom's number is its place in the cell, and a bonded neighbour is any atom within about 1.3 times the sum of the covalent radii. A slab's gap and edges are those of the whole thin slab at its k-points, surface states and underside included, so they aren't the material's own. The dipole is the whole cell's, and is positive where its positive end is on top. Numbers differ from state to state. Positions are those of the reacting atom, its ligands and their bonded neighbours, or of the atoms around a vacancy, with the vacuum along +z.", "each": [{"state": "the starting surface", "formula": "Si₃₂H₈O₅₆F₈", "bonded_neighbours_Å": {"Si82": "F102 1.57, O86 1.61, O80 1.61, O58 1.62"}, "bonds_that_tie_it_to_the_surface_Å": {"Si82": [1.61, 1.61, 1.62]}, "bader_charges_e": {"Si82": 3.37}, "gap_eV": {"r²SCAN+rVV10": 7.07, "HSE06-D3(BJ)": 8.23}, "band_edges_from_the_vacuum_eV": {"r²SCAN+rVV10": {"highest_filled": -9.39, "lowest_empty": -2.32}, "HSE06-D3(BJ)": {"highest_filled": -10.29, "lowest_empty": -2.06}}, "dipole_e_Å": -1.07, "positions_Å": "O58 3.66 1.54 11.73; O80 2.19 3.58 12.39; Si82 3.50 2.74 12.79; O86 4.80 3.69 12.83; F102 3.30 2.15 14.23"}, {"state": "the surface with 1 CF₃COO on its Si atom and 1 F fewer", "formula": "Si₃₂C₂H₈O₅₈F₁₀", "other_starts_relaxed_by_dft_lie_higher_by_eV": [0.13, 0.16], "bonded_neighbours_Å": {"Si82": "O86 1.60, O80 1.61, O58 1.61, O110 1.65"}, "bonds_that_tie_it_to_the_surface_Å": {"Si82": [1.6, 1.61, 1.61]}, "ligands'_bonds_to_metal_atoms_Å": ["CF₃COO: O110–Si82 1.65"], "rise_from_its_starting_place_Å": 0.0, "bader_charges_e": {"Si82": 3.36, "O104": -1.17, "O110": -1.41, "sum over the ligands": -0.85}, "gap_eV": {"r²SCAN+rVV10": 5.59, "HSE06-D3(BJ)": 7.07}, "band_edges_from_the_vacuum_eV": {"r²SCAN+rVV10": {"highest_filled": -8.38, "lowest_empty": -2.79}, "HSE06-D3(BJ)": {"highest_filled": -9.37, "lowest_empty": -2.3}}, "dipole_e_Å": -1.13, "positions_Å": "O58 3.68 1.51 11.78; O80 2.21 3.59 12.37; Si82 3.50 2.75 12.80; O86 4.80 3.69 12.84; O104 5.14 1.37 14.97; C105 3.97 1.55 15.14; C106 3.20 1.08 16.39; F107 2.14 0.34 16.04; F108 3.99 0.35 17.17; F109 2.77 2.14 17.08; O110 3.14 2.19 14.31"}, {"state": "CF₃COOH", "formula": "C₂HO₂F₃", "bonded_neighbours_Å": {"H1": "O2 0.97"}, "bader_charges_e": {"H1": 0.61, "O8": -1.18}}, {"state": "HF", "formula": "HF", "bonded_neighbours_Å": {"H1": "F2 0.92"}, "bader_charges_e": {"H1": 0.72, "F2": -0.72}}]}, "run_times": ["r²SCAN+rVV10 relaxation in our DFT code, with the learned potential PET-MAD choosing the steps, 4 runs (104 to 110 atoms): 38 to 197 s each on 16 vCPUs (AMD EPYC, Intel Xeon).", "r²SCAN+rVV10 single point in our DFT code, with a search for lower electronic states, 4 runs (104 to 110 atoms): 71 to 229 s each on 16 vCPUs (AMD EPYC, Intel Xeon).", "search for low forms with the learned potential PET-MAD and D3(BJ) (104 atoms): 2,280 s on 32 vCPUs (AMD EPYC).", "rev-vdW-DF2 single point in our DFT code, with a search for lower electronic states, 2 runs (104 to 110 atoms): 32 to 51 s each on 16 vCPUs (AMD EPYC, Intel Xeon).", "RPBE single point in our DFT code, with a search for lower electronic states, 2 runs (104 to 110 atoms): 24 to 59 s each on 16 vCPUs (AMD EPYC, Intel Xeon).", "HSE06-D3(BJ) single point in our DFT code, with a search for lower electronic states (104 atoms): 127 s on 16 vCPUs (AMD EPYC).", "ωB97M-V single point in our DFT code, with a search for lower electronic states (104 atoms): 360 s on 16 vCPUs (AMD EPYC).", "search for low forms with the learned potential PET-MAD and D3(BJ) (110 atoms): 1,632 s on 16 vCPUs (AMD EPYC).", "HSE06-D3(BJ) single point in our DFT code, with a search for lower electronic states (110 atoms): 16 s on one H100.", "ωB97M-V single point in our DFT code, with a search for lower electronic states (110 atoms): 38 s on one H100.", "search for a molecule's low forms with the learned potential OrbMol-v2, 2 runs (2 to 8 atoms): 16 to 22 s each on 8 vCPUs (AMD EPYC).", "r²SCAN+rVV10 relaxation of a molecule in our DFT code, with the learned potential OrbMol-v2 choosing the steps, 2 runs (2 to 8 atoms): 12 to 20 s each on 16 vCPUs (AMD EPYC).", "r²SCAN+rVV10 single point of a molecule in our DFT code, with a search for lower electronic states, 2 runs (2 to 8 atoms): 32 to 38 s each on 8 vCPUs (AMD EPYC).", "rev-vdW-DF2 single point of a molecule in our DFT code, with a search for lower electronic states, 2 runs (2 to 8 atoms): 18 to 27 s each on 8 vCPUs (AMD EPYC).", "RPBE single point of a molecule in our DFT code, with a search for lower electronic states, 2 runs (2 to 8 atoms): 9 to 14 s each on 8 vCPUs (AMD EPYC).", "HSE06-D3(BJ) single point of a molecule in our DFT code, with a search for lower electronic states (8 atoms): 15 s on one H200.", "ωB97M-V single point of a molecule in our DFT code, with a search for lower electronic states (8 atoms): 19 s on one H200.", "HSE06-D3(BJ) single point of a molecule in our DFT code, with a search for lower electronic states (2 atoms): 19 s on 8 vCPUs (AMD EPYC).", "ωB97M-V single point of a molecule in our DFT code, with a search for lower electronic states (2 atoms): 66 s on 8 vCPUs (AMD EPYC)."]}